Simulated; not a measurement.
{"property": "binding energies and charge levels of a defect pair", "host": "4H-SiC", "formula": "SiC", "space_group": "P6_3mc", "defect": "As on a site of Si next to Cl on a site of C", "symbol": "As_Si–Cl_C", "method": "The defects' values and the gaps are calculated by DFT, and not measured. The main ones are the hybrid HSE06's, with r²SCAN's beside them where those were obtained. The program is the DFT code, a plane-wave PAW code, at 420 eV, with one mean-value k-point in each supercell. In every functional the cell is held at r²SCAN's lattice, and the host's sites and the distances between them are r²SCAN's. At each charge r²SCAN relaxed many starts in the small cell (sites, bonds made or broken, spins and random moves), and the best of those in the main cell. HSE06 then relaxed the best few at the charges that might be stable, with further starts where a carrier might settle on one atom. In the main cell the lowest states' energies add r²SCAN's change from that k-point to a 2×2×2 mesh. Charged cells have Kumagai and Oba's correction (Phys. Rev. B 89, 195205), by our own code, with the static permittivity. Band edges are the perfect crystal's in the same functional, a hybrid's from a coarse mesh plus r²SCAN's change to a fine one, and they aren't shifted to the measured gap. As a check of the size, r²SCAN's lowest structures were relaxed again in the large cell. There is no spin–orbit coupling, dispersion term or vibrational energy. Each run's spin is collinear and fixed. Open shells with no net spin were tried only on dangling bonds in a covalent crystal, or where some moments had turned over by themselves. Holes on separate anions were mostly tried only with parallel spins, so their net spin is undecided.", "known_error": "Against 60 measured levels of pairs, most of them in Si and none a deep one in an oxide, this method's HSE06 missed by 0.09 eV on average and by at most 0.42, so close levels or spins may be in the wrong order, and 14 of the 60 came out metastable or at or beyond a band's edge. Against 18 measured binding energies HSE06 missed by 0.21 eV on average and by at most 0.74, nearly always binding too strongly. Other functionals' values weren't checked against measurements. Levels in wide-gap oxides and nitrides are probably less sure, since they move with the share of exact exchange. The large cell moved about 95% of r²SCAN's levels and bindings by 0.09 eV or less, though it tends to move a layered host's further. Searching 61 defects again, with three times the random moves, found a lower state in HSE06 for 5 of them, by 0.2 to 0.5 eV, and at 7 of 183 stable charges.", "definitions": "The two parts are nearest neighbours of their kinds of site, and an interstitial lies beside its partner or on an atom beside it. A binding energy is the separate parts' energy less the pair's, so it's positive where they attract. At a fixed charge the parts share it in the cheapest way that their counted states allow, which may leave a hole (h⁺) or an electron (e⁻) to the crystal. At a given Fermi level each has its own stable charge, and electrons come and go at that level. A neutral defect is the lowest of its neutral state and its charged ones with their carriers given to the crystal, at the band's edge or self-trapped. Each charge has the lowest sites, shape and spin that were found for it, so a level may join states on unlike sites. Levels are thermodynamic. Stable charges, structures and unlabelled values are HSE06's. A level at or just beyond an edge is of a localised state, and may lie inside the real gap, above all where HSE06's is too narrow. Another functional's values are for the same charges, from its own valence band, and may lie outside its own gap. They're left out where no such state was obtained in it, or its lowest isn't counted. A state isn't counted if a carrier has over 30% of its weight spread on the far half of the atoms, so shallow, hydrogen-like levels are missing, and such a donor or acceptor shows as charged across the gap. Nor is one in which the host breaks down at an extreme charge, by joining its anions with more holes than the parts bring or by further atoms leaving their sites, though most that have a milder charge's shape do count, as do most pairs with v_O at +2. Such states weren't searched in full. A state's energy is its cell's less the perfect cell's, with its electrons exchanged at the valence band's top and no reservoir for its atoms. Its nearest atoms are in Å from its middle. An atom's moment is the spin in its share of the cell, which can be a neighbour's dangling bond's. A small v is a vacancy.", "notes_with_values_in_HSE06_unless_they_name_another_method": ["Some of these results are doubtful; see the notes after them."], "band_gap_eV": {"HSE06": 3.14, "r2SCAN": 2.6}, "binding_energies": {"at_fixed_charge": [{"reaction": "As_Si(+1) + Cl_C(+3) → As_Si–Cl_C(+4)", "binding_eV": {"HSE06": -2.07, "r2SCAN": -1.99, "r2SCAN_in_the_large_cell": -1.97}}, {"reaction": "As_Si(+1) + Cl_C(+2) → As_Si–Cl_C(+3)", "binding_eV": {"HSE06": -0.45, "r2SCAN": -0.48, "r2SCAN_in_the_large_cell": -0.48}}, {"reaction": "As_Si(+1) + Cl_C(+1) → As_Si–Cl_C(+2)", "binding_eV": {"HSE06": 0.88, "r2SCAN": 0.8, "r2SCAN_in_the_large_cell": 0.81}}, {"reaction": "As_Si(+1) + Cl_C(0) → As_Si–Cl_C(+1)", "binding_eV": {"HSE06": 1.11, "r2SCAN": 1.05, "r2SCAN_in_the_large_cell": 1.05}}, {"reaction": "As_Si(+1) + Cl_C(-1) → As_Si–Cl_C(0)", "binding_eV": {"HSE06": 1.39, "r2SCAN": 1.34, "r2SCAN_in_the_large_cell": 1.35}}, {"reaction": "As_Si(+1) + Cl_C(-1) + e⁻ → As_Si–Cl_C(-1)", "binding_eV": {"HSE06": 1.42}}], "by_fermi_level_in_HSE06": [{"fermi_level": "the valence band's top", "reaction": "As_Si(+1) + Cl_C(+3) → As_Si–Cl_C(+4)", "binding_eV": {"HSE06": -2.07}}, {"fermi_level": "mid-gap", "reaction": "As_Si(+1) + Cl_C(+3) + 2 e⁻ → As_Si–Cl_C(+2)", "binding_eV": {"HSE06": 0.01}}, {"fermi_level": "the conduction band's bottom", "reaction": "As_Si(+1) + Cl_C(-1) + e⁻ → As_Si–Cl_C(-1)", "binding_eV": {"HSE06": 1.42}}], "between_neutral_defects_in_HSE06": {"binding_eV": {"HSE06": 1.72}, "with_their_carriers_in_the_crystal": ["As_Si(+1)"]}, "further_apart_in_r2SCAN": {"charge": 4, "about": "Some pairings beyond nearest neighbours, on the nearest pair's kinds of site, each relaxed once at its spin, with no search. A negative energy means that it's bound more strongly.", "pairings": [{"sites_apart_Å": 3.61, "energy_above_the_nearest_pair_eV": {"r2SCAN": -0.91}}]}}, "stable_charges_in_HSE06": [4, 3, 2, 1, 0, -1], "charge_transition_levels": [{"transition": "(+4/+3)", "above_valence_band_eV": {"HSE06": 0.21, "r2SCAN": -0.18, "r2SCAN_in_the_large_cell": -0.17}, "below_conduction_band_in_HSE06_eV": 2.93}, {"transition": "(+3/+2)", "above_valence_band_eV": {"HSE06": 0.86, "r2SCAN": 0.49, "r2SCAN_in_the_large_cell": 0.49}, "below_conduction_band_in_HSE06_eV": 2.28}, {"transition": "(+2/+1)", "above_valence_band_eV": {"HSE06": 2.28, "r2SCAN": 1.78, "r2SCAN_in_the_large_cell": 1.77}, "below_conduction_band_in_HSE06_eV": 0.86}, {"transition": "(+1/0)", "above_valence_band_eV": {"HSE06": 2.54, "r2SCAN": 2.11, "r2SCAN_in_the_large_cell": 2.1}, "below_conduction_band_in_HSE06_eV": 0.6}, {"transition": "(0/-1)", "above_valence_band_eV": {"HSE06": 3.11, "r2SCAN": 2.62, "r2SCAN_in_the_large_cell": 2.6}, "below_conduction_band_in_HSE06_eV": 0.03}], "parts_alone": {"As_Si": {"stable_charges_in_HSE06": [1], "charge_transition_levels": []}, "Cl_C": {"stable_charges_in_HSE06": [3, 2, 1, 0, -1], "charge_transition_levels": [{"transition": "(+3/+2)", "above_valence_band_eV": {"HSE06": 1.83, "r2SCAN": 1.32, "r2SCAN_in_the_large_cell": 1.33}, "below_conduction_band_in_HSE06_eV": 1.31}, {"transition": "(+2/+1)", "above_valence_band_eV": {"HSE06": 2.19, "r2SCAN": 1.77, "r2SCAN_in_the_large_cell": 1.77}, "below_conduction_band_in_HSE06_eV": 0.95}, {"transition": "(+1/0)", "above_valence_band_eV": {"HSE06": 2.52, "r2SCAN": 2.04, "r2SCAN_in_the_large_cell": 2.02}, "below_conduction_band_in_HSE06_eV": 0.62}, {"transition": "(0/-1)", "above_valence_band_eV": {"HSE06": 2.81, "r2SCAN": 2.4, "r2SCAN_in_the_large_cell": 2.4}, "below_conduction_band_in_HSE06_eV": 0.33}]}}, "states": [{"method": "HSE06, with r²SCAN's change to the finer mesh in its energy", "charge": 4, "stable_for_fermi_levels_eV": [0.0, 0.21], "net_spin_μB": 0, "structure": "One As lies 0.38 Å from a 4-fold site of Si, with 3 C at 1.85 to 1.86 Å and 1 Cl at 2.36 Å. One Cl lies on a 4-fold site of C, with 3 Si at 2.27 to 2.39 Å and 1 As at 2.36 Å. Those two atoms are 2.36 Å apart.", "energy_eV": {"HSE06": -5047.016}, "of_which_Kumagai_Oba_correction_eV": 3.127, "nearest_atoms": ["As 0.96 0.55 0.42", "Cl -0.96 -0.55 -0.42", "C 2.24 -0.54 -0.36", "C 0.65 2.21 -0.36", "C 0.67 0.39 2.25", "Si -2.76 0.55 0.42", "Si -0.91 -2.67 0.42", "Si -0.90 -0.52 -2.81"], "next_state_found": {"method": "HSE06, with r²SCAN's change to the finer mesh in its energy", "higher_by_eV": {"HSE06": 0.07}, "net_spin_μB": 0, "structure": "One Cl lies on a 4-fold site of C, with 3 Si at 2.27 to 2.28 Å and 1 As at 2.39 Å. One As lies 0.42 Å from a 4-fold site of Si, with 3 C at 1.85 Å and 1 Cl at 2.39 Å. Those two atoms are 2.39 Å apart."}}, {"method": "HSE06, with r²SCAN's change to the finer mesh in its energy", "charge": 3, "stable_for_fermi_levels_eV": [0.21, 0.86], "net_spin_μB": 1, "structure": "One As lies 0.63 Å from a 4-fold site of Si, with 3 C at 1.88 Å and 1 Cl at 2.62 Å. One Cl lies on a 4-fold site of C, with 3 Si at 2.23 to 2.30 Å and 1 As at 2.62 Å. Those two atoms are 2.62 Å apart. Its largest moments, in μB, are 0.48 on As.", "energy_eV": {"HSE06": -5046.806}, "of_which_Kumagai_Oba_correction_eV": 1.861, "nearest_atoms": ["As 1.06 0.61 0.46", "Cl -1.06 -0.61 -0.46", "C 0.57 0.33 2.25", "C 2.18 -0.62 -0.42", "C 0.56 2.20 -0.42", "Si -2.83 0.48 0.36", "Si -1.00 -2.69 0.36", "Si -1.00 -0.58 -2.75"], "next_state_found": {"method": "HSE06, with r²SCAN's change to the finer mesh in its energy", "higher_by_eV": {"HSE06": 0.1}, "net_spin_μB": 1, "structure": "One Cl lies on a 4-fold site of C, with 3 Si at 2.23 to 2.24 Å and 1 As at 2.60 Å. One As lies 0.61 Å from a 4-fold site of Si, with 3 C at 1.87 to 1.88 Å and 1 Cl at 2.60 Å. Those two atoms are 2.60 Å apart. Its largest moments, in μB, are 0.45 on As."}}, {"method": "HSE06, with r²SCAN's change to the finer mesh in its energy", "charge": 2, "stable_for_fermi_levels_eV": [0.86, 2.28], "net_spin_μB": 0, "structure": "One As lies 0.85 Å from a 4-fold site of Si, with 3 C at 1.90 to 1.92 Å and 2 Si at 2.47 Å. One Cl lies on a 4-fold site of C, with 3 Si at 2.23 to 2.28 Å and 1 As at 2.77 Å. Those two atoms are 2.77 Å apart.", "energy_eV": {"HSE06": -5045.949}, "of_which_Kumagai_Oba_correction_eV": 0.914, "nearest_atoms": ["As 1.13 0.65 0.48", "Cl -1.13 -0.65 -0.48", "C 0.44 0.25 2.20", "C 2.05 -0.72 -0.49", "C 0.40 2.14 -0.49", "Si -2.93 0.40 0.31", "Si -1.12 -2.74 0.31", "Si -1.12 -0.64 -2.76", "Si 2.01 2.94 0.21", "Si 3.55 0.27 0.21"], "next_state_found": {"method": "HSE06, with r²SCAN's change to the finer mesh in its energy", "higher_by_eV": {"HSE06": 0.06}, "net_spin_μB": 0, "structure": "One As lies 0.82 Å from a 4-fold site of Si, with 3 C at 1.91 Å and 3 Si at 2.51 Å. One Cl lies on a 4-fold site of C, with 3 Si at 2.23 to 2.24 Å and 1 As at 2.74 Å. Those two atoms are 2.74 Å apart."}}, {"method": "HSE06, with r²SCAN's change to the finer mesh in its energy", "charge": 1, "stable_for_fermi_levels_eV": [2.28, 2.54], "net_spin_μB": 1, "structure": "One As lies 0.81 Å from a 4-fold site of Si, with 3 C at 1.91 Å and 3 Si at 2.52 Å. One Cl lies on a 4-fold site of C, with 3 Si at 2.19 to 2.46 Å and 1 As at 2.75 Å. Those two atoms are 2.75 Å apart. Its largest moments, in μB, are 0.31 on Si.", "energy_eV": {"HSE06": -5043.666}, "of_which_Kumagai_Oba_correction_eV": 0.324, "nearest_atoms": ["As 0.00 0.00 -1.38", "Cl 0.00 0.00 1.38", "C 0.00 1.90 -1.23", "C 1.65 -0.95 -1.23", "C -1.65 -0.95 -1.22", "Si 1.80 -1.04 2.07", "Si -1.80 -1.04 2.07", "Si 0.00 2.33 2.16", "Si -1.55 -0.89 -3.15", "Si 1.54 -0.89 -3.15", "Si 0.00 1.79 -3.15"], "next_state_found": {"method": "HSE06, with r²SCAN's change to the finer mesh in its energy", "higher_by_eV": {"HSE06": 0.07}, "net_spin_μB": 1, "structure": "One Cl lies 0.73 Å from a 4-fold site of C, with 3 Si at 2.15 to 2.29 Å, 1 As at 2.69 Å and 4 C at 2.69 to 2.76 Å. One As lies on a 4-fold site of Si, with 3 C at 1.94 to 1.96 Å. Those two atoms are 2.69 Å apart. Its largest moments, in μB, are 0.33 on Si."}}, {"method": "HSE06, with r²SCAN's change to the finer mesh in its energy", "charge": 0, "stable_for_fermi_levels_eV": [2.54, 3.11], "net_spin_μB": 0, "structure": "One As lies 0.80 Å from a 4-fold site of Si, with 3 C at 1.91 Å and 3 Si at 2.52 Å. One Cl lies on a 4-fold site of C, with 3 Si at 2.17 to 2.60 Å and 1 As at 2.75 Å. Those two atoms are 2.75 Å apart. Of the host's other atoms, these have drawn together: Si–Si from 3.08 to 2.48 Å, Si–Si from 3.08 to 2.48 Å and Si–Si from 3.08 to 2.50 Å.", "energy_eV": {"HSE06": -5041.13}, "of_which_Kumagai_Oba_correction_eV": 0, "nearest_atoms": ["As 0.00 0.00 -1.38", "Cl 0.00 0.00 1.38", "C 0.00 1.91 -1.24", "C 1.65 -0.95 -1.24", "C -1.65 -0.95 -1.23", "Si -1.79 -1.04 2.05", "Si 1.79 -1.04 2.06", "Si -1.55 -0.89 -3.16", "Si 1.54 -0.89 -3.16", "Si 0.00 1.79 -3.16", "Si 0.00 2.46 2.20"], "next_state_found": {"method": "HSE06, with r²SCAN's change to the finer mesh in its energy", "higher_by_eV": {"HSE06": 0.15}, "net_spin_μB": 0, "structure": "One Cl lies 0.69 Å from a 4-fold site of C, with 3 Si at 2.07 to 2.50 Å, 1 C at 2.66 Å and 1 As at 2.67 Å. One As lies on a 4-fold site of Si, with 3 C at 1.94 to 1.96 Å. Those two atoms are 2.67 Å apart. Of the host's other atoms, these have drawn together: Si–Si from 3.08 to 2.45 Å, Si–Si from 3.08 to 2.46 Å and Si–Si from 3.08 to 2.52 Å."}}, {"method": "HSE06, with r²SCAN's change to the finer mesh in its energy", "charge": -1, "stable_for_fermi_levels_eV": [3.11, 3.14], "net_spin_μB": 1, "structure": "One As lies 0.78 Å from a 4-fold site of Si, with 3 C at 1.91 Å and 3 Si at 2.52 to 2.53 Å. One Cl lies on a 4-fold site of C, with 3 Si at 2.12 to 2.60 Å. Those two atoms are 2.75 Å apart. Of the host's other atoms, these have drawn together: Si–Si from 3.08 to 2.48 Å, Si–Si from 3.08 to 2.48 Å and Si–Si from 3.08 to 2.50 Å. Its largest moments, in μB, are 0.29 on Si.", "energy_eV": {"HSE06": -5038.023}, "of_which_Kumagai_Oba_correction_eV": -0.046, "nearest_atoms": ["As 0.00 0.01 -1.37", "Cl 0.00 -0.01 1.37", "C 0.00 1.92 -1.25", "C 1.65 -0.94 -1.25", "C -1.65 -0.94 -1.25", "Si 1.75 -1.01 2.03", "Si -1.98 -1.14 2.12", "Si -1.54 -0.88 -3.16", "Si 1.54 -0.88 -3.17", "Si 0.00 1.80 -3.17", "Si 0.00 2.45 2.18"], "next_state_found": {"method": "HSE06, with r²SCAN's change to the finer mesh in its energy", "higher_by_eV": {"HSE06": 0.11}, "net_spin_μB": 1, "structure": "One As lies on a 4-fold site of Si, with 3 C at 1.95 to 1.96 Å. One Cl lies 0.71 Å from a 4-fold site of C, with 3 Si at 2.10 to 2.51 Å, 1 As at 2.67 Å and 2 C at 2.67 to 2.71 Å. Those two atoms are 2.67 Å apart. Of the host's other atoms, these have drawn together: Si–Si from 3.08 to 2.47 Å, Si–Si from 3.08 to 2.45 Å and Si–Si from 3.08 to 2.51 Å. Its largest moments, in μB, are 0.29 on Si."}}, {"method": "HSE06, with r²SCAN's change to the finer mesh in its energy", "charge": -2, "stable_for_fermi_levels_eV": null, "net_spin_μB": 0, "structure": "One As lies 0.78 Å from a 4-fold site of Si, with 3 C at 1.91 Å and 3 Si at 2.52 to 2.53 Å. One Cl lies on a 4-fold site of C, with 3 Si at 2.09 to 2.60 Å. Those two atoms are 2.74 Å apart. Of the host's other atoms, these have drawn together: Si–Si from 3.08 to 2.50 Å, Si–Si from 3.08 to 2.49 Å, Si–Si from 3.08 to 2.47 Å, Si–Si from 3.08 to 2.49 Å and Si–Si from 3.08 to 2.48 Å, and 1 more pairs.", "energy_eV": {"HSE06": -5034.769}, "of_which_Kumagai_Oba_correction_eV": 0.18}, {"method": "HSE06, with r²SCAN's change to the finer mesh in its energy", "charge": -3, "stable_for_fermi_levels_eV": null, "net_spin_μB": 1, "structure": "One Cl lies 0.72 Å from a 4-fold site of C, with 3 Si at 2.21 to 2.48 Å, 1 As at 2.66 Å and 4 C at 2.68 to 2.80 Å. One As lies on a 4-fold site of Si, with 3 C at 1.96 to 1.97 Å. Those two atoms are 2.66 Å apart. Of the host's other atoms, these have drawn together: Si–Si from 3.08 to 2.54 Å, Si–Si from 3.08 to 2.47 Å, Si–Si from 3.08 to 2.49 Å, Si–Si from 3.08 to 2.53 Å and Si–Si from 3.08 to 2.49 Å, and 1 more pairs. Its largest moments, in μB, are 0.24 on Si.", "energy_eV": {"HSE06": -5030.73}, "of_which_Kumagai_Oba_correction_eV": 0.828}], "search": {"charges_tried": [-4, -3, -2, -1, 0, 1, 2, 3, 4, 5, 6], "r2SCAN_relaxations_in_the_small_cell": 528, "r2SCAN_relaxations_in_the_main_cell": 63, "HSE06_relaxations": 33}, "host_crystal": {"lattice": "relaxed in r²SCAN", "primitive_cell_Å": ["3.0775 0.0000 0.0000", "-1.5388 2.6652 0.0000", "0.0000 0.0000 10.0765"], "atoms_Å": ["Si 0.0000 0.0000 10.0762", "Si 0.0000 0.0000 5.0380", "Si 0.0000 1.7768 2.5194", "Si 1.5388 0.8884 7.5577", "C 0.0000 0.0000 1.8885", "C 0.0000 0.0000 6.9268", "C 0.0000 1.7768 4.4143", "C 1.5388 0.8884 9.4526"], "static_permittivity_in_r2SCAN_xx_yy_zz": [9.7, 9.7, 10.4], "supercells": {"small": {"atoms": 96, "nearest_image_Å": 10.7}, "main": {"atoms": 160, "nearest_image_Å": 12.3, "matrix": [[0, 4, 0], [2, -1, -1], [-5, -2, 0]], "k_point": [0.188, 0.145, 0.25]}, "large": {"atoms": 320, "nearest_image_Å": 15.9}}}, "notes_on_the_results": {"notes_with_values_in_HSE06_unless_they_name_another_method": ["As_Si–Cl_C(+4) has a charge correction of 3.1 eV, so its energy is less sure.", "Cl_C(+1) has another spin within 0.1 eV, so its spin is undecided."]}, "run_times": ["search of many r²SCAN relaxations, four at a time, in the small cell, 16 runs (96 atoms): 331 to 1,176 s each on 16 vCPUs (AMD EPYC, Intel Xeon).", "r²SCAN relaxation, in the main cell, 65 runs: 28 to 189 s each on 8 vCPUs (AMD EPYC, Intel Xeon).", "HSE06 band edges, in the primitive cell (8 atoms): 8 s on 32 vCPUs (AMD EPYC).", "r²SCAN band edges, in the primitive cell, 2 runs (8 atoms): 6 to 10 s each on 32 vCPUs (AMD EPYC).", "HSE06 relaxation, in the main cell, 34 runs: 5 to 14 s each on one H100.", "r²SCAN single point, in the main cell on 2×2×2 k-points, 45 runs: 29 to 101 s each on 16 vCPUs (AMD EPYC).", "r²SCAN single point, in the main cell, 20 runs: 20 to 62 s each on 8 vCPUs (AMD EPYC).", "r²SCAN relaxation, in the large cell: 31 s on 32 vCPUs (AMD EPYC).", "r²SCAN relaxation, in the large cell, 7 runs: 5 to 7 s each on one H100."]}